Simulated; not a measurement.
{"formula": "Mg0.625Ag0.375Te", "space_group": "P6_3mc", "property": "random alloy", "of": {"alloy": "Mg1-xAgxTe", "x": 0.375}, "method": {"name": "r²SCAN+rVV10 on a special quasirandom cell of 64 atoms, at 0 K and without the entropy of mixing", "program": "The DFT code, and icet 4.0 for the arrangement", "known_error": "We have no test on such alloys, and in our tests on eight alloys of two metals, the mixing energy missed the measured or fitted one by 17 meV per atom on average, and by 48 in Cu–Au."}, "notes": ["The distances are means over each shared site's 4 nearest atoms.", "The formation energy is relative to hcp Mg, fcc Ag and trigonal Te."], "caution": "Some of these results are doubtful; see the notes after them.", "values": {"mixing_energy_meV_per_atom": 59.3, "interaction_parameter_eV_per_shared_site": 0.506, "formation_energy_eV_per_atom": -0.538, "net_spin_moment_μB_per_atom": 0.0, "density_g_per_cm3": 4.71, "volume_Å3_per_atom": 32.29, "volume_above_vegards_law_percent": 1.4, "mean_nearest_neighbour_distances_Å": {"Mg–Te": 2.78, "Ag–Te": 2.74}}, "structure": {"cell": {"a": 4.438, "c": 7.576}, "sites": [[{"Mg": 0.625, "Ag": 0.375}, "2b", "1/3", "2/3", 0], ["Te", "2b", "1/3", "2/3", 0.3637]], "relaxed_in": "r²SCAN+rVV10", "starting_structure": "one between the relaxed MgTe and AgTe, both begun in the structure of MgTe, which is a measured one from the Crystallography Open Database"}, "ground_state": {"method": "r²SCAN+rVV10", "program": "dft", "energy_above_hull_meV_per_atom": 137}, "notes_on_the_results": {"notes": ["The cell has no gap in r²SCAN+rVV10, so HSE06 wasn't run.", "AgTe keeps this space group, but differs much from MgTe in its atoms' places or its cell's shape, and the mixing energy and Vegard's law are taken from that form.", "Among measured and predicted phases the hull is of MgTe (P6_3mc), Ag2Te (P2_1/c) and MgTe2 (Pa-3), and lies 78 meV per atom below those end members.", "The mixing energy takes the end members on the cell's own k-points, and would be 59.4 meV per atom with them on their usual meshes. In our tests on small cells of metals, the k-points left errors of up to 4 meV per atom in the mixing energy.", "Neither end member was found to have moments, and the cell was started with parallel spins on Ag. Another cell, which was started without spin, gave a mixing energy of 59.3 meV per atom, at x = 0.375. No other start was tried, so a lower state may exist.", "The cell ended with next to no moment.", "The structure is the supercell's average, in MgTe's symmetry, and the atoms lie up to 0.42 Å from its sites. A learned potential took the relaxation's first steps, and DFT finished it."]}, "run_times": {"this_property": ["r²SCAN+rVV10 single point, 3 runs (4 atoms): from 4 s (75 k-points) to 5 s (320 k-points) on 4 vCPUs (Intel Xeon 6975P-C), summing to 14 s.", "r²SCAN+rVV10 relaxation (4 atoms, 75 k-points, 4 steps): 7 s on 4 vCPUs (AMD EPYC 9R45).", "r²SCAN+rVV10 single point with band energies, 2 runs (4 atoms, 75 k-points): 4 s (bands at 3 k-points) and 14 s (bands at 60 k-points) on 4 vCPUs (Intel Xeon).", "r²SCAN+rVV10+SOC single point with band energies (4 atoms, 75 k-points, bands at 9 k-points): 8 s on 4 vCPUs (Intel Xeon 6975P-C).", "r²SCAN+rVV10+SOC single point with band energies (4 atoms, 75 k-points, with a search for the band edges over many further k-points): 5 s on 16 vCPUs (AMD EPYC).", "The learned potential PET-MAD, first guess at the structure, which DFT may not use (4 atoms): 13 s on 4 vCPUs (AMD EPYC).", "r²SCAN+rVV10 single point, 10 runs (4 atoms): from 8 s (500 k-points, light settings) to 21 s (1,024 k-points) on 4 vCPUs (AMD EPYC), summing to 2.0 min.", "r²SCAN+rVV10 single point, 5 runs: from 8 s (8 atoms, 243 k-points, spin-polarised, light settings) to 4.0 min (64 atoms, 4×4×4 k-mesh) on 16 vCPUs (AMD EPYC), summing to 7.9 min.", "r²SCAN+rVV10 relaxation, 2 runs (4 atoms, 405 k-points): 10 s (2 steps) and 26 s (9 steps) on 4 vCPUs (AMD EPYC).", "r²SCAN+rVV10 relaxation, 4 runs: from 29 s (4 atoms, 2,304 k-points, 11 steps) to 4.4 min (64 atoms, 3×3×3 k-mesh, spin-polarised, 2 steps) on 16 vCPUs (AMD EPYC), summing to 11 min.", "r²SCAN+rVV10 single point with band energies (4 atoms, 500 k-points, bands at 158 k-points): 12 s on 4 vCPUs (AMD EPYC).", "The learned potential PET-OMat, relaxations of the shaken end members, with the choice of their supercell (64 atoms): 31 s on 4 vCPUs (AMD EPYC).", "icet and the learned potential PET-OMat, search for a special quasirandom structure, and its relaxation to start DFT from (64 atoms): 44 s on 4 vCPUs (AMD EPYC).", "r²SCAN+rVV10 relaxation, unconverged, 2 runs (64 atoms, 3×3×3 k-mesh, 6 steps): 4.4 min and 9.3 min (spin-polarised) on 16 vCPUs (AMD EPYC).", "Together these used 8.9 vCPU-hours.", "Of these, the runs added for a random alloy's supercell (methods run: r²SCAN+rVV10, a learned potential) used 8.9 vCPU-hours.", "A calculation may also rest on runs that weren't added for it.", "Its runs, timed or not, include those on its pure end members."]}}